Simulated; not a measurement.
{"formula": "Ag2Au4Sn", "space_group": "Cmmm", "property": "plasma frequency and Fermi velocity", "method": {"name": "r²SCAN", "program": "The DFT code and BoltzTraP2 26.3.1", "known_error": "In our tests on 28 metals, its plasma frequencies missed the measured ones by 13% in the median and were mostly too high, most of all in the magnets Fe and FeSn, at 1.7 and 2.6 times the measured."}, "notes": ["BoltzTraP2 interpolated the bands from 4533 irreducible k-points. The sums over the Fermi surface are at 300 K, without spin–orbit coupling. The plasma frequency is Drude's, unscreened. All electrons are taken to have one mean free path λ, which isn't calculated. Correlations that make electrons heavier are left out."], "values": {"plasma_frequency_eV": 6.42, "rms_fermi_velocity_1e5_m_per_s": 9.56, "resistivity_times_mean_free_path_1e-16_ohm_m2": 12.3, "lowest_plasma_frequency_eV": 6.21, "highest_plasma_frequency_eV": 6.56, "resistivity_times_mean_free_path_along_best_axis_1e-16_ohm_m2": 11.7, "resistivity_times_mean_free_path_along_worst_axis_1e-16_ohm_m2": 13.1}, "structure": {"cell": {"a": 5.677, "b": 9.894, "c": 4.981}, "sites": [["Ag", "4i", 0, 0.2466, 0], ["Au", "4f", 0.25, 0.25, 0.5], ["Au", "4g", 0.2446, 0, 0], ["Sn", "2c", 0.5, 0, 0.5]], "relaxed_in": "r²SCAN", "starting_structure": "a calculated one from the Alexandria database"}, "ground_state": {"method": "r²SCAN", "program": "dft", "energy_above_hull_meV_per_atom": 112, "magnetic_order": "none"}, "notes_on_the_results": {"notes": ["The plasma frequency is 6.56 eV along c, 6.48 along a and 6.21 along b, with a root mean square of 6.42. On their own k-mesh, these sums have 0.34 states per eV and atom at the Fermi level.", "The resistivity times λ is 11.7 × 10⁻¹⁶ Ω m² along a, 12.3 along c and 13.1 along b, with a harmonic mean of 12.3."]}, "run_times": {"this_property": ["r²SCAN single point with band energies (7 atoms, 336 k-points, bands at 92 k-points): 20 s on 4 vCPUs (Intel Xeon).", "r²SCAN single point with band energies, 12 runs (7 atoms, 336 k-points): from 13 s (bands at 320 k-points) to 25 s (bands at 1,134 k-points) on 16 vCPUs (Intel Xeon), summing to 3.7 min.", "BoltzTraP2, band interpolation and Boltzmann transport, 4 runs (7 atoms, 4 bands): from 8 s (258 irreducible k-points) to 19 s (1,704 irreducible k-points) on 4 vCPUs (AMD EPYC), summing to 44 s.", "BoltzTraP2, band interpolation and Boltzmann transport (7 atoms, 4 bands, 4,533 irreducible k-points): 75 s on 32 vCPUs (AMD EPYC).", "Together these used 1.7 vCPU-hours."]}}